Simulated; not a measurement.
{"series": "Ions by the loss of I from MnI(CO)ₙ, in the gas", "what_changes": "the number of CO ligands, n", "about": "These values are gathered from the members' own records, and the series may have further members that aren't given here. A pair of members is compared in the methods that have both. The methods disagree on it if two put it in opposite orders, each by more than any stated margin, and it's otherwise too close to tell if one is within that margin. Signs are counted likewise. A percentage is null where the mean size is within the margin. Agreement between methods doesn't show that they're right.", "quantities": [{"quantity": "the threshold at 0 K of dissociative attachment, with the electron on what is lost, in eV", "methods_and_checks": ["A threshold is the least energy that an electron has to bring for the parts at rest, with no barrier or resonance calculated, and a negative one means that the step gives out energy. Single points in PySCF, in a triple-zeta basis with diffuse functions (quadruple zeta for CCSD(T)), on ωB97X-D3(BJ) structures, with a shared spin–orbit shift and, unless the value is vertical, zero-point energy. A member may never have been made. Each ion has the lowest form that any start reached. Other isomers weren't searched for, and may lie lower. Thresholds of attachment aren't checked against measurements."], "members": [{"member": "e⁻ + MnI → Mn + I⁻", "ωB97M-V": -0.96, "PBE0-D3(BJ)": -0.45, "r²SCAN-D4": -0.2, "B2GP-PLYP-D3(BJ)": -0.73, "CCSD(T)": -0.79}, {"member": "e⁻ + MnI(CO) → Mn(CO) + I⁻", "note": "Mn(CO) has its CO only loosely held, 4.1 Å from Mn at the nearest, with no true bond. In the reference determinant of CCSD(T), MnI(CO) is a mixture of spins (⟨S²⟩ is 6.60, against 6.00 for a pure quintet), which makes CCSD(T) and B2GP-PLYP-D3(BJ) less sure.", "ωB97M-V": -0.32, "PBE0-D3(BJ)": 0.3, "r²SCAN-D4": 0.77, "B2GP-PLYP-D3(BJ)": -0.42, "CCSD(T)": -0.39}, {"member": "e⁻ + MnI(CO)2 → Mn(CO)2 + I⁻", "note": "In the reference determinant of B2GP-PLYP-D3(BJ), MnI(CO)2 is a mixture of spins (⟨S²⟩ is 6.57, against 6.00 for a pure quintet), which makes B2GP-PLYP-D3(BJ) less sure. In the reference determinant of CCSD(T), Mn(CO)2 is a mixture of spins (⟨S²⟩ is 4.17, against 3.75 for a pure quartet), which makes CCSD(T) and B2GP-PLYP-D3(BJ) less sure.", "ωB97M-V": 0.31, "PBE0-D3(BJ)": -0.02, "r²SCAN-D4": -0.42, "B2GP-PLYP-D3(BJ)": -0.19, "CCSD(T)": 0.1}, {"member": "e⁻ + MnI(CO)3 → Mn(CO)3 + I⁻", "note": "ωB97M-V is 0.43 eV from CCSD(T) for this value, so the main value is unsure. The double hybrid lies 0.73 eV outside the other functionals' range for this value. Either side may be wrong, as where one determinant describes a species badly. Its own record has more doubts.", "ωB97M-V": -0.08, "PBE0-D3(BJ)": -0.25, "r²SCAN-D4": 0.1, "B2GP-PLYP-D3(BJ)": 0.83, "CCSD(T)": 0.36}, {"member": "e⁻ + MnI(CO)4 → Mn(CO)4 + I⁻", "note": "The quartet of Mn(CO)4 lies too close to its doublet to be sure of its spin. In the reference determinant of B2GP-PLYP-D3(BJ), Mn(CO)4 is a mixture of spins (⟨S²⟩ is 1.08, against 0.75 for a pure doublet), which makes B2GP-PLYP-D3(BJ) less sure.", "ωB97M-V": -0.06, "PBE0-D3(BJ)": -0.25, "r²SCAN-D4": -0.22, "B2GP-PLYP-D3(BJ)": 0.11}, {"member": "e⁻ + MnI(CO)5 → Mn(CO)5 + I⁻", "ωB97M-V": -0.55, "PBE0-D3(BJ)": -0.72, "r²SCAN-D4": -0.83, "B2GP-PLYP-D3(BJ)": -1.15}], "agreement": {"margin": 0.05, "all methods": {"on_each_member's_sign": {"agree": 2, "disagree": 4}, "on_each_pair's_order": {"agree": 6, "disagree": 7, "too_close_to_tell": 2}}, "PBE0-D3(BJ) against ωB97M-V": {"on_each_member's_sign": {"agree": 4, "disagree": 1, "too_close_to_tell": 1}, "on_each_pair's_order": {"agree": 10, "disagree": 4, "too_close_to_tell": 1}, "mean_difference": 0.045, "mean_absolute_difference_as_percent_of_the_mean_size": 87.3, "mean_absolute_difference_in_changes_between_members_as_percent_of_their_mean_size": 85.0}, "r²SCAN-D4 against ωB97M-V": {"on_each_member's_sign": {"agree": 3, "disagree": 3}, "on_each_pair's_order": {"agree": 6, "disagree": 7, "too_close_to_tell": 2}, "mean_difference": 0.143, "mean_absolute_difference_as_percent_of_the_mean_size": 140.4, "mean_absolute_difference_in_changes_between_members_as_percent_of_their_mean_size": 155.8}, "B2GP-PLYP-D3(BJ) against ωB97M-V": {"on_each_member's_sign": {"agree": 3, "disagree": 3}, "on_each_pair's_order": {"agree": 11, "disagree": 3, "too_close_to_tell": 1}, "mean_difference": 0.0183, "mean_absolute_difference_as_percent_of_the_mean_size": 110.1, "mean_absolute_difference_in_changes_between_members_as_percent_of_their_mean_size": 124.2}, "CCSD(T) against ωB97M-V": {"on_each_member's_sign": {"agree": 3, "disagree": 1}, "on_each_pair's_order": {"agree": 5, "disagree": 1}, "mean_difference": 0.0825, "mean_absolute_difference_as_percent_of_the_mean_size": 53.3, "mean_absolute_difference_in_changes_between_members_as_percent_of_their_mean_size": 54.1}}}, {"quantity": "the threshold at 0 K of dissociative ionisation, in eV", "methods_and_checks": ["A threshold is the least energy that an electron has to bring for the parts at rest, with no barrier or resonance calculated, and a negative one means that the step gives out energy. Single points in PySCF, in a triple-zeta basis with diffuse functions (quadruple zeta for CCSD(T)), on ωB97X-D3(BJ) structures, with a shared spin–orbit shift and, unless the value is vertical, zero-point energy. A member may never have been made. Each ion has the lowest form that any start reached. Other isomers weren't searched for, and may lie lower. The check that follows covers only the members that are marked as within it. On 16 measured thresholds of dissociative ionisation (of halomethanes, three hydrides and three carbonyls), ωB97M-V is off by a mean of 0.25 eV (2.1%), which passes the limit of 3% that was set beforehand, as do its trends."], "members": [{"member": "e⁻ + MnI → Mn⁺ + I + 2 e⁻", "note": "The spin–orbit shift, which is only rough for a transition metal's ions, is 0.29 eV for this value.", "ωB97M-V": 9.53, "PBE0-D3(BJ)": 9.65, "r²SCAN-D4": 9.77, "B2GP-PLYP-D3(BJ)": 9.55, "CCSD(T)": 9.55}, {"member": "e⁻ + MnI(CO) → Mn(CO)⁺ + I + 2 e⁻", "note": "In the reference determinant of CCSD(T), MnI(CO) is a mixture of spins (⟨S²⟩ is 6.60, against 6.00 for a pure quintet), which makes CCSD(T) and B2GP-PLYP-D3(BJ) less sure.", "ωB97M-V": 9.72, "PBE0-D3(BJ)": 9.87, "r²SCAN-D4": 10.18, "B2GP-PLYP-D3(BJ)": 9.33, "CCSD(T)": 9.48}, {"member": "e⁻ + MnI(CO)2 → Mn(CO)2⁺ + I + 2 e⁻", "note": "In the reference determinant of B2GP-PLYP-D3(BJ), MnI(CO)2 is a mixture of spins (⟨S²⟩ is 6.57, against 6.00 for a pure quintet), which makes B2GP-PLYP-D3(BJ) less sure.", "ωB97M-V": 9.39, "PBE0-D3(BJ)": 9.6, "r²SCAN-D4": 9.79, "B2GP-PLYP-D3(BJ)": 9.22, "CCSD(T)": 9.57}, {"member": "e⁻ + MnI(CO)3 → Mn(CO)3⁺ + I + 2 e⁻", "note": "ωB97M-V is 0.76 eV from CCSD(T) for this value, so the main value is unsure. CCSD(T) is unsure, since its triples move it by 1.38 eV for this value. Its own record has more doubts.", "ωB97M-V": 9.09, "PBE0-D3(BJ)": 9.4, "r²SCAN-D4": 10.4, "B2GP-PLYP-D3(BJ)": 10.21, "CCSD(T)": 9.85}, {"member": "e⁻ + MnI(CO)4 → Mn(CO)4⁺ + I + 2 e⁻", "note": "The methods disagree on the spin of Mn(CO)4⁺: the triplet is lower in r²SCAN-D4 and B2GP-PLYP-D3(BJ), by up to 0.14 eV. The relaxed Mn(CO)4⁺ is taken as the quintet in every method. The methods disagree on the spin of Mn(CO)4⁺: the singlet is lower in r²SCAN-D4, by up to 0.07 eV. The relaxed Mn(CO)4⁺ is taken as the quintet in every method. Its own record has more doubts.", "ωB97M-V": 9.33, "PBE0-D3(BJ)": 9.79, "r²SCAN-D4": 10.7, "B2GP-PLYP-D3(BJ)": 10.77}, {"member": "e⁻ + MnI(CO)5 → Mn(CO)5⁺ + I + 2 e⁻", "note": "ωB97M-V lies 0.37 eV outside the other functionals' range for this value, so the main value is unsure. In smaller compounds of transition metals where it did so, CCSD(T) usually lay towards the others.", "ωB97M-V": 9.45, "PBE0-D3(BJ)": 9.82, "r²SCAN-D4": 10.08, "B2GP-PLYP-D3(BJ)": 10.25}], "agreement": {"margin": 0.05, "all methods": {"on_each_member's_sign": {"agree": 6, "disagree": 0}, "on_each_pair's_order": {"agree": 2, "disagree": 12, "too_close_to_tell": 1}}, "PBE0-D3(BJ) against ωB97M-V": {"on_each_member's_sign": {"agree": 6, "disagree": 0}, "on_each_pair's_order": {"agree": 9, "disagree": 3, "too_close_to_tell": 3}, "mean_difference": 0.27, "mean_absolute_difference_as_percent_of_the_mean_size": 2.9, "mean_absolute_difference_in_changes_between_members_as_percent_of_their_mean_size": 64.6}, "r²SCAN-D4 against ωB97M-V": {"on_each_member's_sign": {"agree": 6, "disagree": 0}, "on_each_pair's_order": {"agree": 5, "disagree": 9, "too_close_to_tell": 1}, "mean_difference": 0.735, "mean_absolute_difference_as_percent_of_the_mean_size": 7.8, "mean_absolute_difference_in_changes_between_members_as_percent_of_their_mean_size": 224.4}, "B2GP-PLYP-D3(BJ) against ωB97M-V": {"on_each_member's_sign": {"agree": 6, "disagree": 0}, "on_each_pair's_order": {"agree": 4, "disagree": 10, "too_close_to_tell": 1}, "mean_difference": 0.47, "mean_absolute_difference_as_percent_of_the_mean_size": 7.0, "mean_absolute_difference_in_changes_between_members_as_percent_of_their_mean_size": 362.2}, "CCSD(T) against ωB97M-V": {"on_each_member's_sign": {"agree": 4, "disagree": 0}, "on_each_pair's_order": {"agree": 0, "disagree": 5, "too_close_to_tell": 1}, "mean_difference": 0.18, "mean_absolute_difference_as_percent_of_the_mean_size": 3.2, "mean_absolute_difference_in_changes_between_members_as_percent_of_their_mean_size": 155.7}}}, {"quantity": "the threshold at 0 K of dissociative attachment, with the electron on what remains, in eV", "methods_and_checks": ["A threshold is the least energy that an electron has to bring for the parts at rest, with no barrier or resonance calculated, and a negative one means that the step gives out energy. Single points in PySCF, in a triple-zeta basis with diffuse functions (quadruple zeta for CCSD(T)), on ωB97X-D3(BJ) structures, with a shared spin–orbit shift and, unless the value is vertical, zero-point energy. A member may never have been made. Each ion has the lowest form that any start reached. Other isomers weren't searched for, and may lie lower. Thresholds of attachment aren't checked against measurements."], "members": [{"member": "e⁻ + MnI(CO) → Mn(CO)⁻ (rearranged) + I", "note": "Mn(CO)⁻ has 1 new Mn–C contact at a bonding distance (2.06 Å). So this value isn't comparable with an intact ion's. In the reference determinant of CCSD(T), MnI(CO) is a mixture of spins (⟨S²⟩ is 6.60, against 6.00 for a pure quintet), which makes CCSD(T) and B2GP-PLYP-D3(BJ) less sure. In ωB97M-V, Mn(CO)⁻ is a mixture of spins (⟨S²⟩ is 6.78, against 6.00 for a pure quintet), and no energy is corrected for that.", "ωB97M-V": 2.45, "PBE0-D3(BJ)": 2.71, "r²SCAN-D4": 2.8, "B2GP-PLYP-D3(BJ)": 2.48, "CCSD(T)": 2.41}, {"member": "e⁻ + MnI(CO)2 → Mn(CO)2⁻ + I", "note": "The methods disagree on the spin of Mn(CO)2⁻: the quintet is lower in ωB97M-V, by up to 0.03 eV. The relaxed Mn(CO)2⁻ is taken as the triplet in every method. In the reference determinant of B2GP-PLYP-D3(BJ), MnI(CO)2 is a mixture of spins (⟨S²⟩ is 6.57, against 6.00 for a pure quintet), which makes B2GP-PLYP-D3(BJ) less sure. Its own record has more doubts.", "ωB97M-V": 2.53, "PBE0-D3(BJ)": 2.24, "r²SCAN-D4": 1.9, "B2GP-PLYP-D3(BJ)": 2.45, "CCSD(T)": 2.43}, {"member": "e⁻ + MnI(CO)3 → Mn(CO)3⁻ + I", "note": "The methods disagree on the spin of Mn(CO)3⁻: the singlet is lower in B2GP-PLYP-D3(BJ), by up to 0.24 eV. The relaxed Mn(CO)3⁻ is taken as the triplet in every method. The double hybrid lies 1.35 eV outside the other functionals' range for this value. Either side may be wrong, as where one determinant describes a species badly. Its own record has more doubts.", "ωB97M-V": 1.75, "PBE0-D3(BJ)": 1.36, "r²SCAN-D4": 1.43, "B2GP-PLYP-D3(BJ)": 3.1, "CCSD(T)": 1.97}, {"member": "e⁻ + MnI(CO)4 → Mn(CO)4⁻ + I", "note": "ωB97M-V lies 0.35 eV outside the other functionals' range for this value, so the main value is unsure. In smaller compounds of transition metals where it did so, CCSD(T) usually lay towards the others. The double hybrid lies 0.79 eV outside the other functionals' range for this value. Either side may be wrong, as where one determinant describes a species badly.", "ωB97M-V": 0.91, "PBE0-D3(BJ)": 0.57, "r²SCAN-D4": 0.28, "B2GP-PLYP-D3(BJ)": -0.52}, {"member": "e⁻ + MnI(CO)5 → Mn(CO)5⁻ + I", "note": "ωB97M-V lies 0.40 eV outside the other functionals' range for this value, so the main value is unsure. In smaller compounds of transition metals where it did so, CCSD(T) usually lay towards the others. The double hybrid lies 1.31 eV outside the other functionals' range for this value. Either side may be wrong, as where one determinant describes a species badly.", "ωB97M-V": 0.14, "PBE0-D3(BJ)": -0.26, "r²SCAN-D4": -0.59, "B2GP-PLYP-D3(BJ)": -1.9}], "agreement": {"margin": 0.05, "all methods": {"on_each_member's_sign": {"agree": 3, "disagree": 2}, "on_each_pair's_order": {"agree": 7, "disagree": 3}}, "PBE0-D3(BJ) against ωB97M-V": {"on_each_member's_sign": {"agree": 4, "disagree": 1}, "on_each_pair's_order": {"agree": 9, "disagree": 1}, "mean_difference": -0.232, "mean_absolute_difference_as_percent_of_the_mean_size": 21.6, "mean_absolute_difference_in_changes_between_members_as_percent_of_their_mean_size": 22.5}, "r²SCAN-D4 against ωB97M-V": {"on_each_member's_sign": {"agree": 4, "disagree": 1}, "on_each_pair's_order": {"agree": 9, "disagree": 1}, "mean_difference": -0.392, "mean_absolute_difference_as_percent_of_the_mean_size": 34.2, "mean_absolute_difference_in_changes_between_members_as_percent_of_their_mean_size": 39.1}, "B2GP-PLYP-D3(BJ) against ωB97M-V": {"on_each_member's_sign": {"agree": 3, "disagree": 2}, "on_each_pair's_order": {"agree": 7, "disagree": 2, "too_close_to_tell": 1}, "mean_difference": -0.434, "mean_absolute_difference_as_percent_of_the_mean_size": 63.4, "mean_absolute_difference_in_changes_between_members_as_percent_of_their_mean_size": 130.4}, "CCSD(T) against ωB97M-V": {"on_each_member's_sign": {"agree": 3, "disagree": 0}, "on_each_pair's_order": {"agree": 2, "disagree": 0, "too_close_to_tell": 1}, "mean_difference": 0.0267, "mean_absolute_difference_as_percent_of_the_mean_size": 5.3, "mean_absolute_difference_in_changes_between_members_as_percent_of_their_mean_size": 41.0}}}]}